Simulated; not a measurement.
{"formula": "Ca2Au9Bi", "space_group": "R-3m", "property": "band gap", "method": {"name": "HSE06, without phonons or spin–orbit coupling, but for the values that name the coupling", "program": "dft", "known_error": "In our tests HSE06 closed several narrow gaps, of up to 0.3 eV, and an optical one of 0.75 eV. A zero can also be false where the real crystal has a lower symmetry."}, "values": {"band_gap_eV": 0.0, "band_gap_with_spin_orbit_eV": 0.0}, "structure": {"cell": {"a": 5.651, "c": 27.186}, "sites": [["Ca", "6c", 0, 0, 0.365], ["Au", "3a", 0, 0, 0], ["Au", "6c", 0, 0, 0.1669], ["Au", "18h", 0.1638, 0.8362, 0.7476], ["Bi", "3b", 0, 0, 0.5]], "relaxed_in": "r²SCAN", "starting_structure": "a calculated one from the Alexandria database"}, "ground_state": {"method": "r²SCAN", "program": "dft", "energy_above_hull_meV_per_atom": 55, "band_gap_eV": 0.0, "band_gap_with_spin_orbit_eV": 0.0, "magnetic_order": "none"}, "notes_on_the_results": {"notes": ["When HSE06 is made self-consistent with spin–orbit coupling, there is still no gap."]}, "run_times": {"this_property": ["HSE06 single point with band energies (12 atoms, 64 k-points, bands at 9 k-points): 46 s on 16 vCPUs (AMD EPYC).", "r²SCAN+SOC single point with band energies (12 atoms, 108 k-points, with a search for the band edges over many further k-points): 21 s on 16 vCPUs (AMD EPYC).", "HSE06+SOC single point with band energies (12 atoms, 64 k-points, bands at 3 k-points): 9.3 min on 32 vCPUs (Intel Xeon).", "Together these used 5.2 vCPU-hours."]}}